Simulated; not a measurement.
{"formula": "Ag5MgSbO6", "space_group": "P-31c", "property": "refractive index and optical absorption", "method": {"name": "r²SCAN by independent particles, moved to HSE06's gap, without excitons, local fields, phonons or spin–orbit coupling", "program": "dft", "known_error": "In our tests on 54 crystals with direct gaps over 1.2 eV, it missed the refractive index measured below the gap by 3% on average, while Abbe numbers were about a quarter too high, and absorption near the edge was often only half the measured."}, "notes": ["The onsets share the error of HSE06's gap. In our tests on 80 compounds of Cu or Ag, HSE06 missed the measured gap by 0.35 eV on average, and was usually too narrow.", "The remaining notes are on the crystal's structure and ground state.", "r²SCAN puts Cu's and Ag's filled d levels too high, so such a compound's gap is typically 0.8 to 1.5 eV too narrow, and can close."], "caution": "Some of these results are doubtful; see the notes after them.", "values": {"refractive_index_at_long_wavelengths": 2.46, "electronic_permittivity": 6.03, "refractive_index_at_589_nm": 2.79, "birefringence_at_long_wavelengths": 0.011, "birefringence_at_589_nm": 0.004, "abbe_number": null, "onset_of_direct_absorption_at_1_per_μm_eV": 2.18, "onset_above_band_gap_eV": 1.06, "onset_of_direct_absorption_at_10_per_μm_eV": 2.47, "direct_absorption_at_589_nm_per_μm": 0.65, "efficiency_of_an_ideal_solar_cell_0.5_μm_thick_by_direct_absorption_percent": 9.8}, "structure": {"cell": {"a": 5.649, "c": 12.541}, "sites": [["Ag", "4e", 0, 0, 0.1146], ["Ag", "6g", 0.5, 0, 0], ["Mg", "2c", "1/3", "2/3", 0.25], ["Sb", "2d", "2/3", "1/3", 0.25], ["O", "12i", 0.0147, 0.3981, 0.6615]], "relaxed_in": "r²SCAN", "starting_structure": "a guess, made by putting other elements into another crystal's structure, and relaxing or resizing it with learned potentials"}, "ground_state": {"method": "r²SCAN", "program": "dft", "energy_above_hull_meV_per_atom": 0, "magnetic_order": "none"}, "notes_on_the_results": {"notes": ["Every transition is moved up by 0.76 eV, which makes the least direct gap 1.13 eV, as in HSE06. That is also its band gap.", "The transition across r²SCAN's least direct gap, at Γ, is forbidden or nearly so: its Kane energy 2|p|²/m is under 0.01 eV. The first transition at that point whose mean Kane energy is 1 eV or more lies 1.35 eV higher.", "Direct absorption that is under 1 per μm, but can still matter in a thick piece, begins at the least direct gap of 1.13 eV.", "The polarisations' onsets lie close together: their spread, from where one reaches 1 per μm to where all do, is 0.05 eV.", "Up to 8 eV, the mean ε₂, smoothed by 0.1 eV, has peaks of 4.1 at 3.3 eV, 7.1 at 4.7 eV and 4.8 at 6.6 eV.", "Light of 589 nm lies above the direct gap, so the index there is the real part of a complex one, which we haven't tested and which can change fast with the wavelength. The mean index rises by 0.2506 from 656 to 486 nm, for an Abbe number of 7.1, which doesn't count, since the crystal absorbs at or near those wavelengths.", "Sunlight (AM1.5G) offers 43.5 mA/cm² above the band gap of 1.13 eV, of which a film 500 nm thick on a mirror, with no reflection at its front, absorbs 13.3. With only the radiative loss of a perfect absorber with that gap, a film's efficiency would be 9.8%. That is as uncertain as the absorption near the edge.", "The shift exceeds the gap that it corrects, so the strength of the absorption near the edge is uncertain. If p, d or f levels of Sb form a band edge, spin–orbit coupling mixes them, which can brighten a weak or forbidden transition, though not one that parity forbids.", "The remaining notes are on the crystal's structure and ground state.", "The ground state's band edges weren't searched for again with spin–orbit coupling, so its gap with that may be too wide."]}, "run_times": {"this_property": ["HSE06 single point with band energies (26 atoms, 75 k-points, bands at 3 k-points): 67 s on 32 vCPUs (AMD EPYC).", "r²SCAN single point with independent-particle optics (26 atoms, 147 k-points, 232 bands, k·p interpolation between the k-points): 36 s on 16 vCPUs (AMD EPYC).", "r²SCAN single point with independent-particle optics (26 atoms, 147 k-points, 1 k-point for the optics, 30 empty bands): 15 s on 16 vCPUs (AMD EPYC).", "Together these used 49 vCPU-minutes."]}}